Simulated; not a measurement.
{"formula": "Ca2BiAlO6", "space_group": "P2_1/c", "property": "large polarons", "method": {"name": "r²SCAN, by Fröhlich's model and Feynman's solution of it, from the band masses, the Born charges and the vibrations at Γ", "program": "dft", "known_error": "In our tests on six simple semiconductors and halides, the electrons' coupling lay within 20% of the value that follows from measurements in five (listed by Devreese, arXiv:cond-mat/0004497) and was half of it in CuCl (whose measured phonon we took from memory), and holes, edges of d or f bands and compounds of Pb, Bi or Po weren't tested."}, "notes": ["Spin–orbit coupling is left out. Where an edge is made of the levels of Bi, other than s levels, it can change that carrier's mass severalfold, and the other values change with the mass.", "Masses are in electron masses, at the polar phonons' energy from each band edge, and α is the Fröhlich coupling. The model leaves out short-range forces, which can trap a carrier whatever its α.", "Here k is in the reciprocal vectors of the cell that is given.", "The remaining notes are on the crystal's structure and ground state.", "The gap in r²SCAN is typically 20 to 30% too narrow, by our tests."], "structure": {"cell": {"a": 5.437, "b": 5.564, "c": 9.443, "beta": 124.83}, "sites": [["Ca", "4e", 0.2639, 0.0507, 0.751], ["Bi", "2a", 0, 0, 0], ["Al", "2d", 0.5, 0, 0.5], ["O", "4e", 0.1679, 0.0305, 0.2618], ["O", "4e", 0.2614, 0.694, 0.048], ["O", "4e", 0.3599, 0.2152, 0.0502]], "relaxed_in": "r²SCAN", "starting_structure": "a calculated one from the Alexandria database"}, "values": {"electron_frohlich_coupling": 2.06, "electron_polaron_binding_meV": 144, "electron_polaron_mass_m_e": 1.1, "hole_frohlich_coupling": 4.48, "hole_polaron_binding_meV": 326, "hole_polaron_mass_m_e": 11, "mean_longitudinal_polar_phonon_meV": 68}, "ground_state": {"method": "r²SCAN", "program": "dft", "energy_above_hull_meV_per_atom": 16, "magnetic_order": "none"}, "notes_on_the_results": {"notes": ["ε∞ is 4.38 and ε₀ is 16.7, and 1/ε∞ − 1/ε₀, as a mean over directions, is 0.168. The longitudinal polar modes that screen most lie between 37 and 86 meV.", "Electrons, at Γ: the conductivity mass is 0.72, and α uses ⟨√m⟩² = 0.73. Summed over the polar modes, α is 2.06, and with a mean phonon of 68 meV the length √(ħ/2mω) is 8.8 Å. The polaron is bound by 144 meV, and its mass is 1.1.", "Holes, at the zone-boundary point k = (0.5, 0.5, −0.5): the conductivity mass is 3.3, and α uses ⟨√m⟩² = 3.4, over 2 bands. Summed over the polar modes, α is 4.48, and with a mean phonon of 68 meV the length √(ħ/2mω) is 4.0 Å. The polaron is bound by 326 meV, and its mass is 11. The bands' mixing, which is left out, would make the polaron heavier. By direction and band, the masses run from about 1.9 to 7.5 or more, so one mass stands for them only roughly. So heavy a carrier, with so short a length, may really be a small polaron, which this model doesn't describe. Another valley at a point near k = (0.35, 0, −0.27), 0.05 eV further from the gap, is left out."]}, "run_times": {"this_property": ["r²SCAN DFPT Γ-point phonons, permittivity and Born charges with their ground state (20 atoms, 72 k-points, further k-points of its own for the field's response): 51 s on 16 vCPUs (AMD EPYC).", "r²SCAN single point with band energies, 2 runs (20 atoms, 36 k-points, bands at 105 k-points): 9 to 11 s each on 16 vCPUs (AMD EPYC).", "r²SCAN single point with band energies, 3 runs (20 atoms, 36 k-points, bands at 15 k-points): 11 to 18 s each on 4 vCPUs (Intel Xeon), summing to 42 s.", "Together these used 22 vCPU-minutes."]}}